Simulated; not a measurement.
{"formula": "K2SrU2O7", "space_group": "I4/mmm", "property": "relaxed structure and formation energy", "method": {"name": "r²SCAN+U (U = 1 eV on uranium)", "program": "dft", "known_error": "On oxides and halides of Ce and uranium in our tests, it missed measured formation enthalpies by 0.04 eV per atom on average."}, "notes": ["A learned potential took the relaxation's first steps, and DFT finished it. No distortion of lower symmetry was looked for, except any that an order of spins or orbitals brings, so the crystal may be unstable against one.", "The values with spin–orbit coupling rest on a further run, with no atom moved and the spins started along c. All the others leave it out.", "The hull is built from a list of measured and predicted phases of these elements, in the same method. Most of those were relaxed by a learned potential and then loosely by DFT, which in a few left the potential's cell as it was.", "The energies of the metals with a U, and of O₂, F₂ and Cl₂, each have a shift that is fitted to measured formation enthalpies.", "A label such as O1 counts that element's sites, in the structure's order.", "The formation energy is relative to bcc K, fcc Sr (ferromagnetic in r²SCAN, unlike the real metal; the moments lower that metal by about 8 meV per Sr atom), uranium's fitted energy and O₂'s fitted energy.", "Our list of phases has no other structure of this formula, so none was compared.", "The moments on uranium are the spins alone, without the orbital moment, which opposes the spin and is usually as large or larger. The real moments on uranium, and their order, may be quite different, or they may vanish.", "Uranium has no stable isotope, so this crystal is radioactive.", "Its gap is called direct or indirect in the zone of the magnetic cell, which is twice as large as the crystal's primitive cell and folds its bands.", "The formation energy isn't corrected for spin–orbit coupling.", "In our tests on UO₂, CeO₂ and CeF₃, the gap in r²SCAN+U was about 1 to 3 eV too narrow (against the measured gaps in Chen and Kaltsoyannis, J. Phys. Chem. C 126, 11426, 2022; Lukens et al., Chemical Science, 2023; and Itoh et al., Journal of Luminescence, 2009).", "With spin–orbit coupling a gap in r²SCAN+U is usually too narrow, so it needn't be nearer the real one than the gap without.", "r²SCAN+U can choose the wrong magnetic order, or give one to a crystal that really has none."], "caution": "Some of these results are doubtful; see the notes after them.", "values": {"formation_energy_eV_per_atom": -3.136, "energy_above_hull_meV_per_atom": 34, "band_gap_eV": 2.46, "gap_is_direct": false, "least_direct_gap_eV": 2.49, "density_g_per_cm3": 6.03, "volume_Å3_per_atom": 17.31, "magnetic_order": "antiferromagnetic", "kind_of_order_is_decided_in_this_method": true, "net_moment_μB_per_formula_unit": 0.0, "band_gap_with_spin_orbit_eV": 2.04, "dimensions_of_bonding": 3, "is_polar": false, "nearest_neighbours_Å": {"U–O": 1.99, "K–O": 2.63, "Sr–O": 2.87}, "neighbours": {"K": "9 O (1 at 2.63, 4 at 3.07 and 4 at 3.23 Å)", "Sr": "12 O (8 at 2.87 and 4 at 3.07 Å) [SrO₁₂ cuboctahedron]", "U": "6 O (1 at 1.99, 1 at 2.15 and 4 at 2.19 Å) [UO₆ octahedron, angles 83 to 97°]", "O1": "2 U at 2.15 Å (180° apart) and 4 Sr at 3.07 Å", "O2": "1 U at 1.99 Å and 5 K (1 at 2.63 and 4 at 3.07 Å)", "O3": "2 U at 2.19 Å (165° apart), 2 Sr at 2.87 Å and 2 K at 3.23 Å"}, "shortest_distances_of_other_pairs_Å": {"K–U": 3.73, "Sr–U": 3.75, "K–K": 3.95}, "lowest_mixture_of_other_formulas": [{"formula": "KUO3", "space_group": "Pm-3m", "share_of_atoms": 0.625, "formation_energy_eV_per_atom": -3.177, "structure_is_from": "the Materials Project"}, {"formula": "Sr4U2O9", "space_group": "P2_1/c", "share_of_atoms": 0.208, "formation_energy_eV_per_atom": -3.45, "structure_is_from": "the Materials Project"}, {"formula": "K3Sr2UO6", "space_group": "C2/m", "share_of_atoms": 0.167, "formation_energy_eV_per_atom": -2.794, "structure_is_from": "Alexandria"}], "energy_above_that_mixture_meV_per_atom": 34}, "structure": {"cell": {"a": 4.338, "c": 22.082}, "sites": [["K", "4e", 0, 0, 0.1935], ["Sr", "2a", 0, 0, 0], ["U", "4e", 0, 0, 0.4026], ["O", "2b", 0, 0, 0.5], ["O", "4e", 0, 0, 0.3125], ["O", "8g", 0, 0.5, 0.0848]], "relaxed_in": "r²SCAN+U (U = 1 eV on uranium)", "before_relaxation": {"source": "a calculated one from the Alexandria database", "space_group": "I4/mmm", "cell": {"a": 4.358, "c": 22.337}, "sites": [["K", "4e", 0, 0, 0.1941], ["Sr", "2a", 0, 0, 0], ["U", "4e", 0, 0, 0.4033], ["O", "2b", 0, 0, 0.5], ["O", "4e", 0, 0, 0.3136], ["O", "8g", 0, 0.5, 0.0848]]}}, "notes_on_the_results": {"notes": ["Through its 12 O, Sr shares faces with 4 Sr and 8 U, and corners with 4 Sr. Through its 6 O, U shares faces with 4 Sr, and corners with 5 U (U–O–U 165 to 180°). That count leaves out K.", "Occupations of the f shells' natural orbitals, out of 1 for each spin, with U = 1 eV on uranium: U, majority 1.00, 0.30, 0.19 × 2, 0.09 × 2, 0.07 and minority 0.22, 0.15 × 2, 0.09 × 2, 0.07, 0.00. These 5f orbitals are found without spin–orbit coupling, which would mix them, so the real states are combinations of them.", "The electrons with a U may settle in several states, and this is the lowest that a search found in this cell."]}, "run_times": {"relaxation_and_ground_state": ["The learned potential PET-OMat, first guess at the structure, which DFT may not use (12 atoms): 13 s on 4 vCPUs (AMD EPYC).", "r²SCAN+U single point, 15 runs: from 14 s (12 atoms, 49 k-points, light settings) to 2.4 min (24 atoms, 32 k-points, spin-polarised, light settings) on 4 vCPUs (Intel Xeon), summing to 16 min.", "r²SCAN+U single point, 3 runs (24 atoms, spin-polarised): from 27 s (36 k-points, light settings) to 81 s (100 k-points) on 16 vCPUs (Intel Xeon), summing to 2.3 min.", "r²SCAN+U search for the lowest filling of the orbitals, 2 runs (spin-polarised, light settings): 22 s (12 atoms, 25 k-points) and 44 s (24 atoms, 9 k-points) on 4 vCPUs (Intel Xeon).", "r²SCAN+U relaxation (12 atoms, 49 k-points, spin-polarised, 8 steps): 3.0 min on 4 vCPUs (Intel Xeon).", "r²SCAN+U single point with band energies, 3 runs (24 atoms, spin-polarised): from 40 s (24 k-points, bands at 11 k-points) to 1.7 min (100 k-points, bands at 25 k-points) on 16 vCPUs (Intel Xeon), summing to 3.6 min.", "r²SCAN+U+SOC single point with band energies, 2 runs (24 atoms, 24 k-points): 5.9 min (bands at 11 k-points) and 38 min (with a search for the band edges over many further k-points) on 16 vCPUs (Intel Xeon).", "Together these used 15 vCPU-hours."]}}